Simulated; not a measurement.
{"formula": "Rb2BaGeBr6", "space_group": "P2_1/c", "property": "electric field gradients and quadrupole couplings", "method": {"name": "r²SCAN+rVV10", "program": "dft", "known_error": "In our tests on 74 crystals, 83 quadrupole couplings of various elements lay typically 10% from the measured ones, and within 25% four times in five, though small ones can be far off."}, "notes": ["The gradients are for atoms at rest. Vzz is the tensor's principal value of largest size. A coupling is the size of eQVzz/h, for the isotope's tabulated quadrupole moment Q (Stone, IAEA, INDC(NDS)-0833, 2021). A site's number counts its element's sites in the structure's order.", "The remaining notes are on the crystal's structure and ground state.", "The gap of a halide in r²SCAN+rVV10 is typically 25 to 35% too narrow, by our tests."], "values": {"sites": {"Rb": {"Vzz_1e21_V_per_m2": -1.99, "asymmetry": 0.39, "isotope": "87Rb", "quadrupole_coupling_size_MHz": 6.42, "highest_NQR_line_MHz": 3.29}, "Ba": {"Vzz_1e21_V_per_m2": 1.56, "asymmetry": 0.06, "isotope": "137Ba", "quadrupole_coupling_size_MHz": 8.9, "highest_NQR_line_MHz": 4.45}, "Ge": {"Vzz_1e21_V_per_m2": 0.86, "asymmetry": 0.18, "isotope": "73Ge", "quadrupole_coupling_size_MHz": 4.08, "highest_NQR_line_MHz": 0.678}, "Br1": {"Vzz_1e21_V_per_m2": 15.8, "asymmetry": 0.2, "Vzz_axis": "towards a neighbouring Ge", "isotope": "79Br", "quadrupole_coupling_size_MHz": 118, "highest_NQR_line_MHz": 59.2}, "Br2": {"Vzz_1e21_V_per_m2": 15.2, "asymmetry": 0.05, "Vzz_axis": "towards a neighbouring Ge", "isotope": "79Br", "quadrupole_coupling_size_MHz": 113, "highest_NQR_line_MHz": 56.7}, "Br3": {"Vzz_1e21_V_per_m2": 15.7, "asymmetry": 0.15, "Vzz_axis": "towards a neighbouring Ge", "isotope": "79Br", "quadrupole_coupling_size_MHz": 117, "highest_NQR_line_MHz": 58.7}}}, "structure": {"cell": {"a": 7.708, "b": 8.35, "c": 13.605, "beta": 123.47}, "sites": [["Rb", "4e", 0.2873, 0.0868, 0.7541], ["Ba", "2a", 0, 0, 0], ["Ge", "2d", 0.5, 0, 0.5], ["Br", "4e", 0.1564, 0.0287, 0.2681], ["Br", "4e", 0.2529, 0.676, 0.0539], ["Br", "4e", 0.3905, 0.2083, 0.0568]], "relaxed_in": "r²SCAN+rVV10", "starting_structure": "a calculated one from the Alexandria database"}, "ground_state": {"method": "r²SCAN+rVV10", "program": "dft", "energy_above_hull_meV_per_atom": 66, "magnetic_order": "none"}, "notes_on_the_results": {"notes": ["By Löwdin's projections, Br1's p orbital along the axis of Vzz holds 1.70 electrons, and the two across it 1.90 each on average; Br2's p orbital along the axis of Vzz holds 1.70 electrons, and the two across it 1.90 each on average; Br3's p orbital along the axis of Vzz holds 1.71 electrons, and the two across it 1.90 each on average. These counts move charge from anions to cations, so they compare only between sites with like neighbours, and to about 0.03 electron. In our tests an imbalance of under 0.2 electron followed the gradient poorly."]}, "run_times": {"this_property": ["r²SCAN+rVV10 single point with electric field gradients (20 atoms, 60 k-points): 13 s on 16 vCPUs (Intel Xeon).", "r²SCAN+rVV10 single point (20 atoms, 60 k-points): 19 s on 16 vCPUs (Intel Xeon).", "Together these used 8.5 vCPU-minutes."]}}